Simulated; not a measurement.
{"formula": "Ag2AsSe2S", "space_group": "Cmc2_1", "property": "plasma frequency and Fermi velocity", "method": {"name": "r²SCAN+rVV10", "program": "The DFT code and BoltzTraP2 26.3.1", "known_error": "In our tests on 28 metals, its plasma frequencies missed the measured ones by 13% in the median and were mostly too high, most of all in the magnets Fe and FeSn, at 1.7 and 2.6 times the measured."}, "notes": ["BoltzTraP2 interpolated the bands from 310 irreducible k-points. The sums over the Fermi surface are at 300 K, without spin–orbit coupling. The plasma frequency is Drude's, unscreened. All electrons are taken to have one mean free path λ, which isn't calculated. Correlations that make electrons heavier are left out.", "The remaining notes are on the crystal's structure and ground state.", "r²SCAN+rVV10 puts Cu's and Ag's filled d levels too high, so such a compound's gap is typically 0.6 to 1.1 eV too narrow, and can close."], "structure": {"cell": {"a": 11.401, "b": 6.723, "c": 7.615}, "sites": [["Ag", "8b", 0.1406, 0.1612, 0], ["As", "4a", 0, 0.3666, 0.4345], ["Se", "8b", 0.166, 0.1835, 0.3338], ["S", "4a", 0, 0.3485, 0.795]], "relaxed_in": "r²SCAN+rVV10", "starting_structure": "a calculated one from the Alexandria database"}, "values": {"plasma_frequency_eV": 2.0, "rms_fermi_velocity_1e5_m_per_s": 3.71, "resistivity_times_mean_free_path_1e-16_ohm_m2": 48.6, "lowest_plasma_frequency_eV": 0.97, "highest_plasma_frequency_eV": 3.11, "resistivity_times_mean_free_path_along_best_axis_1e-16_ohm_m2": 22.5, "resistivity_times_mean_free_path_along_worst_axis_1e-16_ohm_m2": 163}, "ground_state": {"method": "r²SCAN+rVV10", "program": "dft", "energy_above_hull_meV_per_atom": 94, "magnetic_order": "none"}, "notes_on_the_results": {"notes": ["The plasma frequency is 3.11 eV along c, 1.20 along a and 0.97 along b, with a root mean square of 2.00. On their own k-mesh, these sums have 0.27 states per eV and atom at the Fermi level.", "The resistivity times λ is 22.5 × 10⁻¹⁶ Ω m² along c, 89.7 along a and 163 along b, with a harmonic mean of 48.6."]}, "run_times": {"this_property": ["r²SCAN+rVV10 single point with band energies, 5 runs (12 atoms, 144 k-points): from 16 s (bands at 52 k-points) to 57 s (bands at 320 k-points) on 16 vCPUs (AMD EPYC), summing to 3.4 min.", "BoltzTraP2, band interpolation and Boltzmann transport, 3 runs (12 atoms): from 2 s (4 bands, 52 irreducible k-points) to 3 s (5 bands, 310 irreducible k-points) on 4 vCPUs (Intel Xeon), summing to 7 s.", "Together these used 55 vCPU-minutes."]}}